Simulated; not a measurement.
{"series": "On the (100) face of a rock-salt oxide, a metal atom takes 2 HCOO", "what_changes": "the compound", "about": "These values are gathered from the members' own records, and the series may have further members that aren't given here. A pair of members is compared in the methods that have both. The methods disagree on it if two put it in opposite orders, each by more than any stated margin, and it's otherwise too close to tell if one is within that margin. Signs are counted likewise. A percentage is null where the mean size is within the margin. Agreement between methods doesn't show that they're right.", "quantities": [{"quantity": "the energy to take up the last ligand from its acid, in eV", "methods_and_checks": ["A model of a step in thermal atomic layer etching. Materials and reagents are varied systematically, so this pair needn't be a known or workable etch. Each value is the energy of its equation's right side less the left, so a large positive one is a very unfavourable step. What isn't in square brackets is a gas. Each gas is the one written molecule, though some would condense or form dimers, as those of Al and Ga do strongly. Plane-wave PAW DFT, with no zero-point terms. Learned potentials proposed the structures, r²SCAN+rVV10 converged them, and any other method is a single point on those. RPBE has no dispersion term, so can put a state that dispersion binds, as it does a large adsorbed molecule, far too high. This sort missed our check against whether acetylacetone etches oxide powders continuously, a little or not at all, which tests only an order. Over 9 cases, the energy of an atom's whole removal from one flat face in r²SCAN+rVV10 put 7 of 20 like pairs (35%) in the measured order, where the mark was 75% and chance gives 50%. So these energies alone don't tell which oxides an acid etches. No other acid was tested. Split afterwards, 4 of 6 pairs of one valence were right, but only 3 of the other 14. The likely reason is that these energies lack the entropy of the gas that is used up, and so favour a metal that takes more ligands. With two or more ligands on the atom, one search alone can miss a far lower form. "], "members": [{"member": "CaO", "note": "[Ca with 1 HCOO, 1 H] + HCOOH → [Ca with 2 HCOO, 2 H]. By a learned potential, the surface with 2 HCOO on its Ca atom and 2 H on its O atoms is metastable by about 0.3 eV.", "r²SCAN+rVV10": -2.04, "HSE06-D3(BJ)": -1.97, "rev-vdW-DF2": -1.76, "RPBE": -1.09, "ωB97M-V": -2.0}, {"member": "CoO", "note": "[Co with 1 HCOO, 1 H] + HCOOH → [Co with 2 HCOO, 2 H]. With 2 HCOO, a form with a ligand on a neighbouring atom may lie lower. HSE06-D3(BJ) and rev-vdW-DF2 are less sure here. Its own record lists a doubt.", "r²SCAN+rVV10": -1.44, "HSE06-D3(BJ)": -0.95, "rev-vdW-DF2": -1.73, "RPBE": -0.75}, {"member": "MgO", "note": "[Mg with 1 HCOO, 1 H] + HCOOH → [Mg with 2 HCOO, 2 H]. By a learned potential, the surface with 2 HCOO on its Mg atom and 2 H on its O atoms is metastable by about 0.9 eV.", "r²SCAN+rVV10": -0.98, "HSE06-D3(BJ)": -0.93, "rev-vdW-DF2": -0.74, "RPBE": -0.15, "ωB97M-V": -0.92}, {"member": "NiO", "note": "[Ni with 1 HCOO, 1 H] + HCOOH → [Ni with 2 HCOO, 2 H]. With 2 HCOO, a form with a ligand on a neighbouring atom may lie lower. HSE06-D3(BJ) is less sure here.", "r²SCAN+rVV10": -0.87, "HSE06-D3(BJ)": -0.68, "rev-vdW-DF2": -0.78, "RPBE": 0.05, "ωB97M-V": -0.66}], "agreement": {"margin": 0.03, "all methods but RPBE": {"on_each_member's_sign": {"agree": 4, "disagree": 0}, "on_each_pair's_order": {"agree": 3, "disagree": 1, "too_close_to_tell": 2}}, "all methods": {"on_each_member's_sign": {"agree": 3, "disagree": 1}, "on_each_pair's_order": {"agree": 3, "disagree": 1, "too_close_to_tell": 2}}, "HSE06-D3(BJ) against r²SCAN+rVV10": {"on_each_member's_sign": {"agree": 4, "disagree": 0}, "on_each_pair's_order": {"agree": 5, "disagree": 0, "too_close_to_tell": 1}, "mean_difference": 0.2, "mean_absolute_difference_as_percent_of_the_mean_size": 15.0, "mean_absolute_difference_in_changes_between_members_as_percent_of_their_mean_size": 36.3}, "rev-vdW-DF2 against r²SCAN+rVV10": {"on_each_member's_sign": {"agree": 4, "disagree": 0}, "on_each_pair's_order": {"agree": 4, "disagree": 1, "too_close_to_tell": 1}, "mean_difference": 0.08, "mean_absolute_difference_as_percent_of_the_mean_size": 16.9, "mean_absolute_difference_in_changes_between_members_as_percent_of_their_mean_size": 46.9}, "ωB97M-V against r²SCAN+rVV10": {"on_each_member's_sign": {"agree": 3, "disagree": 0}, "on_each_pair's_order": {"agree": 3, "disagree": 0}, "mean_difference": 0.103, "mean_absolute_difference_as_percent_of_the_mean_size": 8.0, "mean_absolute_difference_in_changes_between_members_as_percent_of_their_mean_size": 14.5}, "RPBE against r²SCAN+rVV10": {"on_each_member's_sign": {"agree": 3, "disagree": 1}, "on_each_pair's_order": {"agree": 6, "disagree": 0}, "mean_difference": 0.847, "mean_absolute_difference_as_percent_of_the_mean_size": 63.6, "mean_absolute_difference_in_changes_between_members_as_percent_of_their_mean_size": 21.9}}}, {"quantity": "the energy for the atom to leave with its ligands, in eV", "methods_and_checks": ["A model of a step in thermal atomic layer etching. Materials and reagents are varied systematically, so this pair needn't be a known or workable etch. Each value is the energy of its equation's right side less the left, so a large positive one is a very unfavourable step. What isn't in square brackets is a gas. Each gas is the one written molecule, though some would condense or form dimers, as those of Al and Ga do strongly. Plane-wave PAW DFT, with no zero-point terms. Learned potentials proposed the structures, r²SCAN+rVV10 converged them, and any other method is a single point on those. RPBE has no dispersion term, so can put a state that dispersion binds, as it does a large adsorbed molecule, far too high. This sort missed our check against whether acetylacetone etches oxide powders continuously, a little or not at all, which tests only an order. Over 9 cases, the energy of an atom's whole removal from one flat face in r²SCAN+rVV10 put 7 of 20 like pairs (35%) in the measured order, where the mark was 75% and chance gives 50%. So these energies alone don't tell which oxides an acid etches. No other acid was tested. Split afterwards, 4 of 6 pairs of one valence were right, but only 3 of the other 14. The likely reason is that these energies lack the entropy of the gas that is used up, and so favour a metal that takes more ligands. With two or more ligands on the atom, one search alone can miss a far lower form. "], "members": [{"member": "CaO", "note": "[Ca with 2 HCOO, 2 H] → [vacancy, 2 H] + Ca(HCOO)₂. By a learned potential, the surface with 2 HCOO on its Ca atom and 2 H on its O atoms is metastable by about 0.3 eV.", "r²SCAN+rVV10": 4.15, "HSE06-D3(BJ)": 4.41, "rev-vdW-DF2": 3.68, "RPBE": 2.2, "ωB97M-V": 4.17}, {"member": "CoO", "note": "[Co with 2 HCOO, 2 H] → [vacancy, 2 H] + Co(HCOO)₂. With 2 HCOO, a form with a ligand on a neighbouring atom may lie lower. HSE06-D3(BJ), RPBE and rev-vdW-DF2 are less sure here. Its own record lists a doubt.", "r²SCAN+rVV10": 3.49, "HSE06-D3(BJ)": 3.13, "rev-vdW-DF2": 3.12, "RPBE": 1.35}, {"member": "MgO", "note": "[Mg with 2 HCOO, 2 H] → [vacancy, 2 H] + Mg(HCOO)₂. By a learned potential, the surface with 2 HCOO on its Mg atom and 2 H on its O atoms is metastable by about 0.9 eV.", "r²SCAN+rVV10": 3.22, "HSE06-D3(BJ)": 3.5, "rev-vdW-DF2": 2.7, "RPBE": 1.47, "ωB97M-V": 3.17}, {"member": "NiO", "note": "[Ni with 2 HCOO, 2 H] → [vacancy, 2 H] + Ni(HCOO)₂. With 2 HCOO, a form with a ligand on a neighbouring atom may lie lower. In r²SCAN+rVV10 another spin of Ni(HCOO)₂ lies within 0.3 eV, which the other methods didn't calculate and may prefer. HSE06-D3(BJ) is less sure here.", "r²SCAN+rVV10": 3.41, "HSE06-D3(BJ)": 3.21, "rev-vdW-DF2": 2.93, "RPBE": 1.25, "ωB97M-V": 3.21}], "agreement": {"margin": 0.03, "all methods but RPBE": {"on_each_member's_sign": {"agree": 4, "disagree": 0}, "on_each_pair's_order": {"agree": 3, "disagree": 3}}, "all methods": {"on_each_member's_sign": {"agree": 4, "disagree": 0}, "on_each_pair's_order": {"agree": 3, "disagree": 3}}, "HSE06-D3(BJ) against r²SCAN+rVV10": {"on_each_member's_sign": {"agree": 4, "disagree": 0}, "on_each_pair's_order": {"agree": 3, "disagree": 3}, "mean_difference": -0.005, "mean_absolute_difference_as_percent_of_the_mean_size": 7.7, "mean_absolute_difference_in_changes_between_members_as_percent_of_their_mean_size": 82.9}, "rev-vdW-DF2 against r²SCAN+rVV10": {"on_each_member's_sign": {"agree": 4, "disagree": 0}, "on_each_pair's_order": {"agree": 6, "disagree": 0}, "mean_difference": -0.46, "mean_absolute_difference_as_percent_of_the_mean_size": 12.9, "mean_absolute_difference_in_changes_between_members_as_percent_of_their_mean_size": 16.0}, "ωB97M-V against r²SCAN+rVV10": {"on_each_member's_sign": {"agree": 3, "disagree": 0}, "on_each_pair's_order": {"agree": 3, "disagree": 0}, "mean_difference": -0.0767, "mean_absolute_difference_as_percent_of_the_mean_size": 2.5, "mean_absolute_difference_in_changes_between_members_as_percent_of_their_mean_size": 23.7}, "RPBE against r²SCAN+rVV10": {"on_each_member's_sign": {"agree": 4, "disagree": 0}, "on_each_pair's_order": {"agree": 4, "disagree": 2}, "mean_difference": -2.0, "mean_absolute_difference_as_percent_of_the_mean_size": 56.1, "mean_absolute_difference_in_changes_between_members_as_percent_of_their_mean_size": 49.5}}}, {"quantity": "the energy of the whole removal from this site, in eV", "methods_and_checks": ["A model of a step in thermal atomic layer etching. Materials and reagents are varied systematically, so this pair needn't be a known or workable etch. Each value is the energy of its equation's right side less the left, so a large positive one is a very unfavourable step. What isn't in square brackets is a gas. Each gas is the one written molecule, though some would condense or form dimers, as those of Al and Ga do strongly. Plane-wave PAW DFT, with no zero-point terms. Learned potentials proposed the structures, r²SCAN+rVV10 converged them, and any other method is a single point on those. RPBE has no dispersion term, so can put a state that dispersion binds, as it does a large adsorbed molecule, far too high. This sort missed our check against whether acetylacetone etches oxide powders continuously, a little or not at all, which tests only an order. Over 9 cases, the energy of an atom's whole removal from one flat face in r²SCAN+rVV10 put 7 of 20 like pairs (35%) in the measured order, where the mark was 75% and chance gives 50%. So these energies alone don't tell which oxides an acid etches. No other acid was tested. Split afterwards, 4 of 6 pairs of one valence were right, but only 3 of the other 14. The likely reason is that these energies lack the entropy of the gas that is used up, and so favour a metal that takes more ligands. With two or more ligands on the atom, one search alone can miss a far lower form. "], "members": [{"member": "CaO", "note": "[surface] + 2 HCOOH → [vacancy, 2 H] + Ca(HCOO)₂.", "r²SCAN+rVV10": -0.21, "HSE06-D3(BJ)": 0.05, "rev-vdW-DF2": -0.16, "RPBE": -0.5, "ωB97M-V": -0.13}, {"member": "CoO", "note": "[surface] + 2 HCOOH → [vacancy, 2 H] + Co(HCOO)₂. HSE06-D3(BJ), RPBE and rev-vdW-DF2 are less sure here. Its own record lists a doubt.", "r²SCAN+rVV10": 0.46, "HSE06-D3(BJ)": 0.7, "rev-vdW-DF2": 0.01, "RPBE": 0.05}, {"member": "MgO", "note": "[surface] + 2 HCOOH → [vacancy, 2 H] + Mg(HCOO)₂.", "r²SCAN+rVV10": 0.59, "HSE06-D3(BJ)": 0.91, "rev-vdW-DF2": 0.59, "RPBE": 0.53, "ωB97M-V": 0.65}, {"member": "NiO", "note": "[surface] + 2 HCOOH → [vacancy, 2 H] + Ni(HCOO)₂. In r²SCAN+rVV10 another spin of Ni(HCOO)₂ lies within 0.3 eV, which the other methods didn't calculate and may prefer. HSE06-D3(BJ) is less sure here.", "r²SCAN+rVV10": 1.03, "HSE06-D3(BJ)": 1.17, "rev-vdW-DF2": 0.85, "RPBE": 0.74, "ωB97M-V": 1.16}], "agreement": {"margin": 0.03, "all methods but RPBE": {"on_each_member's_sign": {"agree": 2, "disagree": 1, "too_close_to_tell": 1}, "on_each_pair's_order": {"agree": 6, "disagree": 0}}, "all methods": {"on_each_member's_sign": {"agree": 2, "disagree": 1, "too_close_to_tell": 1}, "on_each_pair's_order": {"agree": 6, "disagree": 0}}, "HSE06-D3(BJ) against r²SCAN+rVV10": {"on_each_member's_sign": {"agree": 3, "disagree": 1}, "on_each_pair's_order": {"agree": 6, "disagree": 0}, "mean_difference": 0.24, "mean_absolute_difference_as_percent_of_the_mean_size": 41.9, "mean_absolute_difference_in_changes_between_members_as_percent_of_their_mean_size": 14.5}, "rev-vdW-DF2 against r²SCAN+rVV10": {"on_each_member's_sign": {"agree": 3, "disagree": 0, "too_close_to_tell": 1}, "on_each_pair's_order": {"agree": 6, "disagree": 0}, "mean_difference": -0.145, "mean_absolute_difference_as_percent_of_the_mean_size": 29.7, "mean_absolute_difference_in_changes_between_members_as_percent_of_their_mean_size": 43.6}, "ωB97M-V against r²SCAN+rVV10": {"on_each_member's_sign": {"agree": 3, "disagree": 0}, "on_each_pair's_order": {"agree": 3, "disagree": 0}, "mean_difference": 0.09, "mean_absolute_difference_as_percent_of_the_mean_size": 14.8, "mean_absolute_difference_in_changes_between_members_as_percent_of_their_mean_size": 5.6}, "RPBE against r²SCAN+rVV10": {"on_each_member's_sign": {"agree": 4, "disagree": 0}, "on_each_pair's_order": {"agree": 6, "disagree": 0}, "mean_difference": -0.263, "mean_absolute_difference_as_percent_of_the_mean_size": 45.9, "mean_absolute_difference_in_changes_between_members_as_percent_of_their_mean_size": 27.3}}}, {"quantity": "the energy of the whole removal from the bulk crystal, in eV", "methods_and_checks": ["A model of a step in thermal atomic layer etching. Materials and reagents are varied systematically, so this pair needn't be a known or workable etch. Each value is the energy of its equation's right side less the left, so a large positive one is a very unfavourable step. What isn't in square brackets is a gas. Each gas is the one written molecule, though some would condense or form dimers, as those of Al and Ga do strongly. Plane-wave PAW DFT, with no zero-point terms. Learned potentials proposed the structures, r²SCAN+rVV10 converged them, and any other method is a single point on those. RPBE has no dispersion term, so can put a state that dispersion binds, as it does a large adsorbed molecule, far too high. This sort missed our check against whether acetylacetone etches oxide powders continuously, a little or not at all, which tests only an order. Over 9 cases, the energy of an atom's whole removal from one flat face in r²SCAN+rVV10 put 7 of 20 like pairs (35%) in the measured order, where the mark was 75% and chance gives 50%. So these energies alone don't tell which oxides an acid etches. No other acid was tested. Split afterwards, 4 of 6 pairs of one valence were right, but only 3 of the other 14. The likely reason is that these energies lack the entropy of the gas that is used up, and so favour a metal that takes more ligands. With two or more ligands on the atom, one search alone can miss a far lower form. "], "members": [{"member": "CaO", "note": "[Ca's share of the crystal] + 2 HCOOH → Ca(HCOO)₂ + H₂O.", "r²SCAN+rVV10": 0.59, "HSE06-D3(BJ)": 0.78, "rev-vdW-DF2": 0.52, "RPBE": -0.13, "ωB97M-V": 0.59}, {"member": "CoO", "note": "[Co's share of the crystal] + 2 HCOOH → Co(HCOO)₂ + H₂O. RPBE is less sure here. Its own record lists a doubt.", "r²SCAN+rVV10": 1.12, "HSE06-D3(BJ)": 0.99, "rev-vdW-DF2": 1.0, "RPBE": 0.24}, {"member": "MgO", "note": "[Mg's share of the crystal] + 2 HCOOH → Mg(HCOO)₂ + H₂O.", "r²SCAN+rVV10": 1.04, "HSE06-D3(BJ)": 1.27, "rev-vdW-DF2": 0.85, "RPBE": 0.31, "ωB97M-V": 1.04}, {"member": "NiO", "note": "[Ni's share of the crystal] + 2 HCOOH → Ni(HCOO)₂ + H₂O. In r²SCAN+rVV10 another spin of Ni(HCOO)₂ lies within 0.3 eV, which the other methods didn't calculate and may prefer.", "r²SCAN+rVV10": 1.44, "HSE06-D3(BJ)": 1.38, "rev-vdW-DF2": 1.18, "RPBE": 0.43, "ωB97M-V": 1.41}], "agreement": {"margin": 0.03, "all methods but RPBE": {"on_each_member's_sign": {"agree": 4, "disagree": 0}, "on_each_pair's_order": {"agree": 5, "disagree": 1}}, "all methods": {"on_each_member's_sign": {"agree": 3, "disagree": 1}, "on_each_pair's_order": {"agree": 5, "disagree": 1}}, "HSE06-D3(BJ) against r²SCAN+rVV10": {"on_each_member's_sign": {"agree": 4, "disagree": 0}, "on_each_pair's_order": {"agree": 5, "disagree": 1}, "mean_difference": 0.0575, "mean_absolute_difference_as_percent_of_the_mean_size": 14.6, "mean_absolute_difference_in_changes_between_members_as_percent_of_their_mean_size": 50.6}, "rev-vdW-DF2 against r²SCAN+rVV10": {"on_each_member's_sign": {"agree": 4, "disagree": 0}, "on_each_pair's_order": {"agree": 6, "disagree": 0}, "mean_difference": -0.16, "mean_absolute_difference_as_percent_of_the_mean_size": 15.3, "mean_absolute_difference_in_changes_between_members_as_percent_of_their_mean_size": 24.3}, "ωB97M-V against r²SCAN+rVV10": {"on_each_member's_sign": {"agree": 3, "disagree": 0}, "on_each_pair's_order": {"agree": 3, "disagree": 0}, "mean_difference": -0.01, "mean_absolute_difference_as_percent_of_the_mean_size": 1.0, "mean_absolute_difference_in_changes_between_members_as_percent_of_their_mean_size": 3.5}, "RPBE against r²SCAN+rVV10": {"on_each_member's_sign": {"agree": 3, "disagree": 1}, "on_each_pair's_order": {"agree": 5, "disagree": 1}, "mean_difference": -0.835, "mean_absolute_difference_as_percent_of_the_mean_size": 79.7, "mean_absolute_difference_in_changes_between_members_as_percent_of_their_mean_size": 38.8}}}]}